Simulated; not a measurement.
{"formula": "AgInGeS4", "space_group": "I-4", "property": "large polarons", "method": {"name": "r²SCAN, by Fröhlich's model and Feynman's solution of it, from the band masses, the Born charges and the vibrations at Γ", "program": "dft", "known_error": "In our tests on six simple semiconductors and halides, the electrons' coupling lay within 20% of the value that follows from measurements in five (listed by Devreese, arXiv:cond-mat/0004497) and was half of it in CuCl (whose measured phonon we took from memory), and holes, edges of d or f bands and compounds of Pb, Bi or Po weren't tested."}, "notes": ["Spin–orbit coupling is left out. Where an edge is made of the levels of In, other than s levels, it can change that carrier's mass severalfold, and the other values change with the mass.", "Masses are in electron masses, at the polar phonons' energy from each band edge, and α is the Fröhlich coupling. The model leaves out short-range forces, which can trap a carrier whatever its α.", "Here k is in the reciprocal vectors of the cell that is given.", "The remaining notes are on the crystal's structure and ground state.", "r²SCAN puts Cu's and Ag's filled d levels too high, so such a compound's gap is typically 0.6 to 1.1 eV too narrow, and can close."], "structure": {"cell": {"a": 5.607, "c": 10.465}, "sites": [["Ag", "2a", 0, 0, 0], ["In", "2c", 0, 0.5, 0.25], ["Ge", "2b", 0, 0, 0.5], ["S", "8g", 0.2065, 0.2424, 0.6277]], "relaxed_in": "r²SCAN", "starting_structure": "a calculated one, made by putting other elements into a structure from the Materials Project or the Crystallography Open Database and relaxing it with the learned potential PET-OMat"}, "values": {"electron_frohlich_coupling": 0.595, "electron_polaron_binding_meV": 19, "electron_polaron_mass_m_e": 0.27, "hole_frohlich_coupling": 1.55, "hole_polaron_binding_meV": 50, "hole_polaron_mass_m_e": 2.1, "mean_longitudinal_polar_phonon_meV": 32}, "ground_state": {"method": "r²SCAN", "program": "dft", "energy_above_hull_meV_per_atom": 0, "magnetic_order": "none"}, "notes_on_the_results": {"notes": ["ε∞ is 6.06 and ε₀ is 9.15, and 1/ε∞ − 1/ε₀, as a mean over directions, is 0.0555. The longitudinal polar modes that screen most lie between 16 and 50 meV. One mean stands for them only roughly.", "Electrons, at Γ: the conductivity mass is 0.25, and α uses ⟨√m⟩² = 0.25. Summed over the polar modes, α is 0.59, and with a mean phonon of 32 meV the length √(ħ/2mω) is 22.1 Å. The polaron is bound by 18.9 meV, and its mass is 0.27.", "Holes, at a point near k = (0.04, 0.62, 0): the conductivity mass is 1.5, and α uses ⟨√m⟩² = 1.6. Summed over the polar modes, α is 1.55, and with a mean phonon of 31 meV the length √(ħ/2mω) is 8.6 Å. The polaron is bound by 49.6 meV, and its mass is 2.1. Another valley at Γ, 0.07 eV further from the gap, is left out."]}, "run_times": {"this_property": ["r²SCAN DFPT Γ-point phonons, permittivity and Born charges with their ground state (7 atoms, 5×5×5 k-mesh, further k-points of its own for the field's response): 31 s on 16 vCPUs (Intel Xeon).", "r²SCAN single point with band energies, 5 runs (7 atoms, 4×4×4 k-mesh): from 7 s (bands at 3 k-points) to 29 s (bands at 197 k-points) on 4 vCPUs (Intel Xeon), summing to 69 s.", "Together these used 13 vCPU-minutes."]}}